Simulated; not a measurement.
{"formula": "DyBO3", "space_group": "P-1", "property": "large polarons", "method": {"name": "r²SCAN, by Fröhlich's model and Feynman's solution of it, from the band masses, the Born charges and the vibrations at Γ", "program": "our DFT code", "known_error": "In our tests on six simple semiconductors and halides, the electrons' coupling lay within 20% of the value that follows from measurements in five (listed by Devreese, arXiv:cond-mat/0004497) and was half of it in CuCl (whose measured phonon we took from memory), and holes, edges of d or f bands and compounds of Pb, Bi or Po weren't tested; none of those tests used our PAW files with 4f in the core."}, "notes": ["With 4f held in the core, the band edges are those of the other electrons, and the real crystal may have a 4f level between them.", "Masses are in electron masses, at the polar phonons' energy from each band edge, and α is the Fröhlich coupling. The model leaves out short-range forces, which can trap a carrier whatever its α.", "Here k is in the reciprocal vectors of the cell that is given.", "The remaining notes are on the crystal's structure and ground state.", "The measured crystal that matches it was made under high pressure, and may be only metastable at normal pressure.", "A real form can lie above another if it is made at high pressure or temperature. DFT can also misrank two forms, as r²SCAN puts rutile above anatase, and hcp Co above bcc.", "Dy is calculated as trivalent, with its 4f electrons held in the core, so their moment and levels are left out. Its PAW file is pslibrary's, regenerated with an added f projector that was set by agreement with VASP.", "The gap in r²SCAN is usually too narrow, but the 4f levels that are left out, above all Pr's and Tb's, can really lie inside a wide gap, and make the real one narrower still."], "caution": "Some of these results are doubtful; see the notes after them.", "structure": {"cell": {"a": 6.109, "b": 6.35, "c": 6.354, "alpha": 92.3, "beta": 107.82, "gamma": 108.03}, "sites": [["Dy", "2i", 0.0542, 0.3435, 0.2712], ["Dy", "2i", 0.4396, 0.2209, 0.8189], ["B", "2i", 0.0225, 0.7863, 0.2386], ["B", "2i", 0.4853, 0.2675, 0.2793], ["O", "2i", 0.0355, 0.0243, 0.774], ["O", "2i", 0.0906, 0.3688, 0.6451], ["O", "2i", 0.1528, 0.7174, 0.1246], ["O", "2i", 0.3697, 0.385, 0.1274], ["O", "2i", 0.3815, 0.8392, 0.7958], ["O", "2i", 0.4451, 0.261, 0.4762]], "relaxed_in": "r²SCAN", "starting_structure": "a measured one from the Crystallography Open Database"}, "values": {"electron_frohlich_coupling": null, "electron_polaron_binding_meV": null, "electron_polaron_mass_m_e": null, "hole_frohlich_coupling": 5.54, "hole_polaron_binding_meV": null, "hole_polaron_mass_m_e": null, "mean_longitudinal_polar_phonon_meV": 61}, "ground_state": {"method": "r²SCAN", "program": "our DFT code", "energy_above_hull_meV_per_atom": 23, "magnetic_order_without_4f_moments": "none"}, "notes_on_the_results": {"notes": ["ε∞ is 3.39 and ε₀ is 11.6, and 1/ε∞ − 1/ε₀, as a mean over directions, is 0.208. The longitudinal polar modes that screen most lie between 32 and 176 meV. One mean stands for them only roughly.", "Electrons, at the zone-boundary point k = (0.5, −0.5, 0): the conductivity mass is 2.0, and α uses ⟨√m⟩² = 2.1. Summed over the polar modes, α is 4.63, and with a mean phonon of 62 meV the length √(ħ/2mω) is 5.5 Å. The polaron is bound by 307 meV, and its mass is 7.5. So heavy a carrier, with so short a length, may really be a small polaron, which this model doesn't describe. None of these numbers for the electrons counts as a value, since in r²SCAN another valley at a point near k = (−0.37, 0.07, 0.53), or a flat stretch of the band, lies within 0.05 eV of their edge, and the model leaves that out.", "Holes, at Γ: the conductivity mass is 2.3, and α uses ⟨√m⟩² = 2.7. Summed over the polar modes, α is 5.54, and with a mean phonon of 59 meV the length √(ħ/2mω) is 4.9 Å. The polaron is bound by 362 meV, and its mass is 21. With the band's anisotropy, the coupling is taken to add to the polaron's mass as α = 6.43 would in a round band. By direction and band, the masses run from about 1.3 to 9.1 or more, so one mass stands for them only roughly. The polaron's binding and mass count as no value, since so strongly coupled a carrier may well trap itself and hop, which a large polaron's model doesn't describe.", "The remaining notes are on the crystal's structure and ground state.", "The crystal lies 23 meV per atom above another structure of this formula, one built by analogy with a form of ErBO₃, in space group C2/c."]}, "run_times": {"this_property": ["Our DFT code, r²SCAN DFPT Γ-point phonons, permittivity and Born charges with their ground state (20 atoms, 48 k-points): 10 min on 16 vCPUs (AMD EPYC).", "Our DFT code, r²SCAN single point with band energies, 3 runs (20 atoms, 48 k-points): from 7 s (bands at 22 k-points) to 13 s (bands at 189 k-points) on 16 vCPUs (AMD EPYC), summing to 33 s.", "Our DFT code, r²SCAN single point with band energies (20 atoms, 48 k-points, bands at 7 k-points): 16 s on 4 vCPUs (AMD EPYC).", "Together these used 2.8 vCPU-hours."]}}